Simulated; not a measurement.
{"formula": "RhPt3Cu", "space_group": "P2_1/m", "property": "plasma frequency and Fermi velocity", "method": {"name": "r²SCAN", "program": "The DFT code and BoltzTraP2 26.3.1", "known_error": "In our tests on 28 metals, its plasma frequencies missed the measured ones by 13% in the median and were mostly too high, most of all in the magnets Fe and FeSn, at 1.7 and 2.6 times the measured."}, "notes": ["BoltzTraP2 interpolated the bands from 8280 irreducible k-points. The sums over the Fermi surface are at 300 K, without spin–orbit coupling. The plasma frequency is Drude's, unscreened. All electrons are taken to have one mean free path λ, which isn't calculated. Correlations that make electrons heavier are left out.", "These are the figures of the magnetic order that is given, and can change much with that order.", "The remaining notes are on the crystal's structure and ground state.", "The magnetic orders were compared without spin–orbit coupling, which is strong on Rh, and can change which is lowest.", "r²SCAN can give a metal moments that are too large, or that the real one lacks, and can choose the wrong order."], "caution": "The crystal's structure or ground state is in some doubt; see the notes after the results.", "values": {"plasma_frequency_eV": 3.28, "rms_fermi_velocity_1e5_m_per_s": 2.21, "resistivity_times_mean_free_path_1e-16_ohm_m2": 11.8, "lowest_plasma_frequency_eV": 2.68, "highest_plasma_frequency_eV": 4.02, "resistivity_times_mean_free_path_along_best_axis_1e-16_ohm_m2": 8.28, "resistivity_times_mean_free_path_along_worst_axis_1e-16_ohm_m2": 16.5, "spin_polarisation_of_current_percent": -14}, "structure": {"cell": {"a": 4.691, "b": 4.526, "c": 7.172, "beta": 108.89}, "sites": [["Rh", "2e", 0.131, 0.25, 0.1026], ["Pt", "2e", 0.3311, 0.25, 0.4919], ["Pt", "2e", 0.5399, 0.25, 0.9035], ["Pt", "2e", 0.9412, 0.25, 0.7019], ["Cu", "2e", 0.7327, 0.25, 0.301]], "relaxed_in": "r²SCAN", "starting_structure": "a calculated one from the Alexandria database"}, "ground_state": {"method": "r²SCAN", "program": "dft", "energy_above_hull_meV_per_atom": 89, "magnetic_order": "ferromagnetic", "kind_of_order_is_decided_in_this_method": false}, "notes_on_the_results": {"notes": ["The plasma frequency is 4.02 eV along b, 2.98 at 15° from c and 2.68 at 15° from the normal to the bc plane, with a root mean square of 3.28.", "The resistivity times λ is 8.28 × 10⁻¹⁶ Ω m² along b, 13.8 at 18° from c and 16.5 at 18° from the normal to the bc plane, with a harmonic mean of 11.8.", "The mean plasma frequency is 2.15 eV for the majority spin and 2.48 eV for the minority spin, which add in squares. In these sums the two spins have 0.70 and 0.51 states per eV and atom, with root-mean-square velocities of 1.90 and 2.57 × 10⁵ m/s. With one relaxation time, the current's spin polarisation is 14%, in favour of the minority spin.", "The remaining notes are on the crystal's structure and ground state.", "The magnetic order is undecided, since the lowest states are too close to rank with confidence."]}, "run_times": {"this_property": ["r²SCAN single point with band energies, 34 runs (10 atoms, 648 k-points, spin-polarised): from 36 s (bands at 423 k-points) to 80 s (bands at 460 k-points) on 16 vCPUs, summing to 35 min.", "BoltzTraP2, band interpolation and Boltzmann transport, 4 runs (10 atoms): from 8 s (19 bands, 144 irreducible k-points) to 53 s (20 bands, 2,962 irreducible k-points) on 4 vCPUs (AMD EPYC), summing to 84 s.", "BoltzTraP2, band interpolation and Boltzmann transport (10 atoms, 20 bands, 8,280 irreducible k-points): 2.7 min on 32 vCPUs (AMD EPYC).", "Together these used 11 vCPU-hours."]}}